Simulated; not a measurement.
{"formula": "Sr3CaNp2N6", "space_group": "C2/m", "property": "Bader charges", "method": {"name": "r²SCAN, with Bader's analysis of the density", "program": "our DFT code", "known_error": "In our tests on over 100 crystals, our DFT code's and VASP's mean charges of an element differed by 0.01 e in the median, and by about 0.3 e at most, in perchlorates, where our DFT code's match a calculation with all the electrons."}, "notes": ["Sites are numbered by element in the order of the structure's list, and are given only where an element's atoms differ by 0.05 e or more.", "A Bader charge is not an oxidation state: in a salt it's usually smaller, and in an alloy it also counts how the atoms share the space.", "Our own script averages the atoms' charges, and gives any maximum of the density on a bond between two like atoms of a non-metal or metalloid to those atoms.", "The values leave out spin–orbit coupling.", "The remaining notes are on the crystal's structure and ground state.", "A partly filled 5f shell has several states in r²SCAN, and a calculation can end in one that is up to 0.1 eV per atom above the lowest, with another gap and another ranking of the magnetic orders.", "The ground state's moments on neptunium are the spins alone, without the orbital moments that spin–orbit coupling brings. The real moments on neptunium, and their order, may be quite different, or they may vanish.", "r²SCAN puts the filled 5f levels of neptunium too high and the empty ones too low, so the real gap may be much wider than r²SCAN's.", "With spin–orbit coupling a gap in r²SCAN is usually too narrow, so it needn't be nearer the real one than the gap without.", "r²SCAN can choose the wrong magnetic order, or give one to a crystal that really has none."], "caution": "The crystal's structure or ground state is in some doubt; see the notes after the results.", "structure": {"cell": {"a": 15.186, "b": 3.669, "c": 7.345, "beta": 105.41}, "sites": [["Sr", "2a", 0, 0, 0], ["Sr", "4i", 0.337, 0, 0.6606], ["Ca", "2c", 0, 0, 0.5], ["Np", "4i", 0.3321, 0, 0.1766], ["N", "4i", 0.1655, 0, 0.6167], ["N", "4i", 0.1887, 0, 0.0822], ["N", "4i", 0.4723, 0, 0.2378]], "relaxed_in": "r²SCAN", "starting_structure": "a calculated one from the Alexandria database"}, "values": {"mean_charges_e": {"Sr": 1.43, "Ca": 1.46, "Np": 2.17, "N": -1.68}, "charges_of_unlike_sites_e": {"N1": -1.78, "N2": -1.6, "N3": -1.67}, "mean_basin_volumes_Å3": {"Sr": 17.4, "Ca": 12.4, "Np": 16.9, "N": 16.5}}, "ground_state": {"method": "r²SCAN", "program": "our DFT code", "energy_above_hull_meV_per_atom": 7, "magnetic_order": "antiferromagnetic"}, "notes_on_the_results": {"notes": ["The remaining notes are on the crystal's structure and ground state.", "In its magnetic order, a distortion strains the crystal by up to 0.2% and shifts atoms by up to 0.03 Å, which is averaged out in the structure that is given.", "The ground state's band edges weren't searched for again with spin–orbit coupling, so its gap with that may be too wide."]}, "run_times": {"this_property": ["Our DFT code, r²SCAN single point with Bader charges, with its SCF unconverged (48 atoms, 72 k-points, spin-polarised): 12 min on 16 vCPUs (AMD EPYC).", "Our DFT code, r²SCAN single point with Bader charges (48 atoms, 72 k-points, spin-polarised): 44 min on 32 vCPUs (Intel Xeon).", "Together these used 27 vCPU-hours."]}}